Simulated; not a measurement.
{"formula": "La2Ir3CuSi4", "space_group": "P-4m2", "property": "band gap", "method": {"name": "HSE06, without phonons or spin–orbit coupling", "program": "dft", "known_error": "In our tests HSE06 closed several narrow gaps, of up to 0.3 eV, and an optical one of 0.75 eV. A zero can also be false where the real crystal has a lower symmetry."}, "values": {"band_gap_eV": 0.0, "band_gap_with_spin_orbit_eV": null}, "structure": {"cell": {"a": 4.227, "c": 9.867}, "sites": [["La", "2g", 0, 0.5, 0.2534], ["Ir", "1a", 0, 0, 0], ["Ir", "2g", 0, 0.5, 0.6247], ["Cu", "1b", 0.5, 0.5, 0], ["Si", "1c", 0.5, 0.5, 0.5], ["Si", "1d", 0, 0, 0.5], ["Si", "2g", 0, 0.5, 0.8714]], "relaxed_in": "r²SCAN", "starting_structure": "a calculated one from the Alexandria database"}, "ground_state": {"method": "r²SCAN", "program": "dft", "energy_above_hull_meV_per_atom": 65, "band_gap_eV": 0.0, "band_gap_with_spin_orbit_eV": 0.0, "magnetic_order": "none"}, "notes_on_the_results": {"notes": ["HSE06 with spin–orbit coupling wasn't run, since so plain a metal would have no gap with it either."]}, "run_times": {"this_property": ["HSE06 single point with band energies (10 atoms, 147 k-points, bands at 7 k-points): 48 s on 16 vCPUs (AMD EPYC)."]}}